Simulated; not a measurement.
{"conductor": "W (bcc)", "boundary": "Σ41 (540)[001] symmetric tilt boundary", "disorientation_deg": 12.7, "series": ["The resistance of grain boundaries in W (bcc): symmetric tilt about [001]", "The resistance of the Σ41 (540)[001] symmetric tilt boundary in cubic conductors"], "method": "Landauer transmission at zero bias between two semi-infinite perfect crystals, from plane-wave PAW DFT in our DFT code, in r²SCAN, PBEsol, LAK (the meta-GGA of Lebeda, Aschebrock and Kümmel) and PBEsol+SOC (with spin–orbit coupling), all on one structure. The junction's potential comes from a slab of 235 atoms, with about 15 Å or more of each crystal, k-points that span 38 Å or more, a Gaussian smearing of 0.1 eV and no search for lower electronic states. Each crystal's potential comes from a bulk run of its own. The plane waves fade out smoothly around 330 eV in r²SCAN, 330 eV in PBEsol, 570 eV in LAK and 330 eV in PBEsol+SOC. The conductance per area, G, is averaged over the electrons' energies at 300 K, with the atoms at rest, and is summed over 775 inequivalent k-points in r²SCAN, which the program refined. With G₁ and G₂ the perfect crystals' ballistic conductances, the specific resistance is 1/G − (1/G₁ + 1/G₂)/2, a formula that takes the arriving electrons' directions to be randomised. 1 fΩ m² is 10⁻¹⁵ Ω m². In r²SCAN, PBEsol, LAK and PBEsol+SOC we left out the program's second self-consistent run, at 300 K and on refined k-points.", "structure_found_by": "The clean boundary is flat, ordered and at 0 K. 4,238 trials on interatomic potentials, ranked by the learned potential PET-MAD, proposed its forms. r²SCAN relaxed the best in a periodic bicrystal, whose boundaries are about 16 Å apart, and this is the lowest that ended soundly, or the simplest that ties with it. It was then set between two perfect crystals at r²SCAN's lattice, which were held at the offset of that bicrystal's grains, and r²SCAN relaxed the 28 Å between them again, in a slab with about 7 Å or more of each.", "tests": "On 15 ordered grain boundaries in 11 conductors, 25 Å of each crystal in the slab changed the resistance by at most 0.5%. Relaxing a region about 10 Å thicker around each of those boundaries changed its resistance by at most 2%. As a second code, SIESTA with TBtrans repeated 200 of our smaller ordered boundaries in PBEsol, on the same structures and by the same formula. Of those, 95 had a guest, and 183 were drawn at random. It gave no result on 2 more. Our DFT code's whole resistance differed from SIESTA's by a median 1.3%, and by at most 20%.", "lab_check": "This method missed its lab check. As a share of what measured polycrystals show for each boundary crossed, which is itself uncertain by up to twofold, the median resistance of clean coincidence boundaries was about 90% in Al, 20% in Cu and 20% in Ni. Against less certain measurements it was about 50% in Au and 80% in Mo. Aluminium's coherent twin resisted 9 times as much as in its one measurement, in each of two programs. Earlier studies by this method missed too, as real boundaries in bulk metals resisted more than the calculated ones.", "results": {"r²SCAN": {"specific_resistance_fOhm_m2": 0.884, "conductance_per_fOhm_m2": 0.4734, "perfect_crystal's_ballistic_conductance_per_fOhm_m2": 0.814, "percent_of_channels_reflected": 41.8, "program's_estimate_of_the_k_sum's_error_in_the_conductance_percent": 0.7}, "PBEsol": {"specific_resistance_fOhm_m2": 0.783, "conductance_per_fOhm_m2": 0.5268, "perfect_crystal's_ballistic_conductance_per_fOhm_m2": 0.897, "percent_of_channels_reflected": 41.2, "program's_estimate_of_the_k_sum's_error_in_the_conductance_percent": 0.8}, "LAK": {"specific_resistance_fOhm_m2": 1.11, "conductance_per_fOhm_m2": 0.3969, "perfect_crystal's_ballistic_conductance_per_fOhm_m2": 0.709, "percent_of_channels_reflected": 44.0, "program's_estimate_of_the_k_sum's_error_in_the_conductance_percent": 0.7}, "PBEsol+SOC": {"specific_resistance_fOhm_m2": 0.943, "conductance_per_fOhm_m2": 0.4431, "perfect_crystal's_ballistic_conductance_per_fOhm_m2": 0.761, "percent_of_channels_reflected": 41.8, "program's_estimate_of_the_k_sum's_error_in_the_conductance_percent": 0.9}}, "range_across_methods_as_percent_of_their_mean": 35.0, "resistivity_that_one_such_boundary_across_a_line_every_10_nm_would_add_uOhm_cm": {"r²SCAN": 8.84, "PBEsol": 7.83, "LAK": 11.1, "PBEsol+SOC": 9.43}, "copper_calculated_likewise": {"boundary": "Σ5 (210)[001] symmetric tilt boundary", "specific_resistance_fOhm_m2": {"r²SCAN": 0.142, "PBEsol": 0.14, "LAK": 0.146}, "this_boundary's_over_that": {"r²SCAN": 6.2, "PBEsol": 5.6, "LAK": 7.6}}, "the_boundary": {"about": "In r²SCAN, for the clean boundary in the periodic bicrystal. A bond joins atoms within 3.83 Å. An atom is disturbed if its neighbours lie, as a root mean square, over a tenth of the shortest bond from their places in either grain.", "lattice_constants_A": [3.169, 3.169, 3.169], "energy_J_m2": 1.947, "excess_volume_A3_per_A2": 0.15, "repeat's_area_A2": 64.3, "the_boundary's_plane_is": "no mirror or glide plane", "disturbed_atoms_per_nm2": 26.4, "net_bonds_missing_per_nm2": 3.1, "shortest_distances_A": {"bicrystal": {"W–W": 2.48}, "bulk": {"W–W": 2.74}}}, "its_electrons": {"method": "r²SCAN", "percent_reflected_at_0.15_eV_below_the_Fermi_level_at_it_and_0.15_eV_above": [42, 42, 44], "least_and_most_Bader_charge_e": {"between_the_crystals": {"W": [-0.06, 0.09]}, "in_the_lower_crystal": {"W": 0.01}}}, "structure": {"repeat_in_the_plane_A": [[3.169, 0.0, 0.0], [0.0, 20.2914, 0.0]], "lower_crystal": {"fills_the_heights_below_A": 1.933, "vectors_A": [[3.169, 0.0, 0.0], [0.0, 20.2914, 0.0], [-1.5845, 2.2271, 0.2475]], "atoms_A": [["W", 0.35, 0.0, 7.996]]}, "atoms_between_A": [["W", 0.348, 7.423, 2.054], ["W", 1.929, 9.646, 2.305], ["W", 0.343, 11.872, 2.549], ["W", 1.929, 14.102, 2.792], ["W", 0.349, 16.333, 3.041], ["W", 1.938, 18.562, 3.289], ["W", 0.358, 0.498, 3.541], ["W", 1.943, 2.726, 3.788], ["W", 0.354, 4.952, 4.038], ["W", 1.93, 7.173, 4.291], ["W", 0.338, 9.394, 4.536], ["W", 1.918, 11.619, 4.776], ["W", 0.336, 13.851, 5.015], ["W", 1.93, 16.087, 5.261], ["W", 0.359, 18.316, 5.518], ["W", 1.954, 0.253, 5.767], ["W", 0.37, 2.48, 6.016], ["W", 1.945, 4.708, 6.272], ["W", 0.343, 6.928, 6.53], ["W", 1.911, 9.141, 6.771], ["W", 0.317, 11.363, 7.0], ["W", 1.904, 13.599, 7.227], ["W", 0.339, 15.843, 7.473], ["W", 1.953, 18.074, 7.74], ["W", 0.391, 0.003, 7.995], ["W", 1.98, 2.232, 8.239], ["W", 0.377, 4.469, 8.494], ["W", 1.925, 6.687, 8.781], ["W", 0.307, 8.887, 9.023], ["W", 1.871, 11.102, 9.228], ["W", 0.29, 13.345, 9.433], ["W", 1.91, 15.604, 9.667], ["W", 0.381, 17.836, 9.98], ["W", 2.012, 20.039, 10.229], ["W", 0.442, 1.973, 10.45], ["W", 1.993, 4.226, 10.697], ["W", 0.33, 6.455, 11.052], ["W", 1.854, 8.64, 11.302], ["W", 0.231, 10.841, 11.471], ["W", 1.815, 13.085, 11.615], ["W", 0.29, 15.365, 11.827], ["W", 2.011, 17.611, 12.244], ["W", 0.504, 19.792, 12.502], ["W", 2.123, 1.709, 12.655], ["W", 0.492, 3.977, 12.84], ["W", 1.866, 6.238, 13.379], ["W", 0.178, 8.407, 13.633], ["W", 1.722, 10.634, 13.727], ["W", 0.129, 12.862, 13.798], ["W", 1.778, 15.117, 13.912], ["W", 0.564, 17.423, 14.625], ["W", 2.253, 19.602, 14.821], ["W", 0.696, 1.533, 14.877], ["W", 2.234, 3.781, 14.933], ["W", 0.0, 15.031, 15.992], ["W", 1.584, 12.777, 15.992], ["W", 0.0, 10.549, 15.992], ["W", 1.584, 8.327, 15.992], ["W", 0.0, 6.124, 15.992], ["W", 0.935, 3.781, 17.05], ["W", 2.473, 1.533, 17.107], ["W", 0.916, 19.602, 17.162], ["W", 2.605, 17.423, 17.359], ["W", 1.391, 15.117, 18.071], ["W", 3.04, 12.862, 18.186], ["W", 1.447, 10.634, 18.256], ["W", 2.991, 8.407, 18.351], ["W", 1.303, 6.238, 18.604], ["W", 2.677, 3.977, 19.143], ["W", 1.046, 1.709, 19.328], ["W", 2.665, 19.792, 19.482], ["W", 1.158, 17.611, 19.74], ["W", 2.879, 15.365, 20.156], ["W", 1.354, 13.085, 20.368], ["W", 2.938, 10.841, 20.512], ["W", 1.315, 8.64, 20.681], ["W", 2.839, 6.455, 20.931], ["W", 1.176, 4.226, 21.286], ["W", 2.727, 1.973, 21.533], ["W", 1.157, 20.039, 21.754], ["W", 2.788, 17.836, 22.003], ["W", 1.259, 15.604, 22.316], ["W", 2.879, 13.345, 22.55], ["W", 1.298, 11.102, 22.755], ["W", 2.862, 8.887, 22.96], ["W", 1.244, 6.687, 23.202], ["W", 2.792, 4.469, 23.489], ["W", 1.189, 2.232, 23.744], ["W", 2.778, 0.003, 23.989], ["W", 1.216, 18.074, 24.243], ["W", 2.83, 15.843, 24.51], ["W", 1.265, 13.599, 24.756], ["W", 2.852, 11.363, 24.983], ["W", 1.258, 9.141, 25.212], ["W", 2.826, 6.928, 25.453], ["W", 1.224, 4.708, 25.712], ["W", 2.799, 2.48, 25.967], ["W", 1.215, 0.253, 26.217], ["W", 2.81, 18.316, 26.466], ["W", 1.239, 16.087, 26.723], ["W", 2.833, 13.851, 26.968], ["W", 1.251, 11.619, 27.207], ["W", 2.831, 9.394, 27.447], ["W", 1.239, 7.173, 27.692], ["W", 2.815, 4.952, 27.945], ["W", 1.226, 2.726, 28.195], ["W", 2.811, 0.498, 28.443], ["W", 1.231, 18.562, 28.695], ["W", 2.82, 16.333, 28.942], ["W", 1.24, 14.102, 29.191], ["W", 2.826, 11.872, 29.435], ["W", 1.24, 9.646, 29.679], ["W", 2.821, 7.423, 29.93]], "upper_crystal": {"fills_the_heights_above_A": 30.05, "vectors_A": [[-3.169, 0.0, 0.0], [0.0, -20.2914, 0.0], [1.5845, -2.2271, 0.2475]], "atoms_A": [["W", 2.819, 0.0, 23.987]]}}, "run_times": ["r²SCAN relaxation between two leads, in our DFT code (169 atoms): 996 s on 32 vCPUs (Intel Xeon).", "r²SCAN transmission in our DFT code (235 atoms): 27,340 s on 32 vCPUs (Intel Xeon).", "PBEsol transmission in our DFT code (235 atoms): 17,357 s on 32 vCPUs (Intel Xeon).", "LAK transmission in our DFT code, in which at least one calculation stopped for want of memory (235 atoms): 981 s on 32 vCPUs (AMD EPYC 9755).", "LAK transmission in our DFT code (235 atoms): 738 s on one H100.", "PBEsol+SOC transmission in our DFT code (235 atoms): 4,127 s on one H100."]}